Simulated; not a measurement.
{"formula": "AgTeS", "space_group": "P1", "property": "dielectric response", "method": {"name": "r²SCAN perturbation theory for the field, and r²SCAN+rVV10 finite displacements for the vibrations, at 0 K", "program": "dft", "known_error": "In our tests against measurements, in r²SCAN, electronic permittivities over 5, in transition metals' compounds, were typically 16% too high (12 crystals), and static ones over 40 were from 6 to 130% too high, the largest worst (8, mostly measured at room temperature)."}, "notes": ["In our tests on crystals that have gaps under 1.5 eV and no Pb or Bi, the electronic permittivity was up to 40% off.", "The indices and the reflectance, at normal incidence, hold well below the gap and above the vibrations, and the polarisability is by Clausius and Mossotti's relation. A single permittivity is a mean over directions, and the single index and the reflectance follow from the mean electronic permittivity. The principal indices are listed lowest first, and the birefringence is their spread.", "Tensors have x along a and y in the plane of a and b, and a Born tensor is that of the atom at its site's listed position, with a row for each direction of the field. An element's sites are numbered in the structure's order.", "The listed frequencies are harmonic, at Γ and transverse, with each degenerate set given once. Stability away from Γ wasn't calculated.", "The values leave out spin–orbit coupling.", "The remaining notes are on the crystal's structure and ground state.", "r²SCAN+rVV10 puts Cu's and Ag's filled d levels too high, so such a compound's gap is typically 0.6 to 1.1 eV too narrow, and can close."], "caution": "Some of these results are doubtful; see the notes after them.", "structure": {"cell": {"a": 4.841, "b": 5.374, "c": 6.514, "alpha": 83.49, "beta": 72.12, "gamma": 63.93}, "sites": [["Ag", "1a", 0, 0, 0], ["Ag", "1a", 0.344, 0.3621, 0.2244], ["Te", "1a", 0.0507, 0.4879, 0.8605], ["Te", "1a", 0.7117, 0.6742, 0.5048], ["S", "1a", 0.4895, 0.8399, 0.1662], ["S", "1a", 0.6002, 0.2688, 0.559]], "relaxed_in": "r²SCAN+rVV10", "starting_structure": "a calculated one from the Alexandria database"}, "values": {"static_permittivity": 48.0, "electronic_permittivity": 16.4, "ionic_permittivity": 31.6, "refractive_index": 4.05, "principal_refractive_indices": [3.395, 3.993, 4.664], "birefringence": 1.269, "reflectance_below_the_gap": 0.365, "electronic_polarisability_Å3_per_formula_unit": 14.5, "static_permittivity_tensor": [[28.7, -7.2, 20.2], [-7.2, 25.8, -9.7], [20.2, -9.7, 89.6]], "electronic_permittivity_tensor": [[14.8, 0, 4.3], [0, 16.2, -2.1], [4.3, -2.1, 18.3]], "born_charges_e": [{"site": "Ag1", "mean": 1.26, "tensor": [[1.44, 0.07, 0.25], [0.25, 1.31, -0.11], [0.01, -0.14, 1.02]]}, {"site": "Ag2", "mean": 1.49, "tensor": [[1.3, -0.02, 0.25], [0.28, 1.59, 0], [0.41, -0.16, 1.58]]}, {"site": "Te1", "mean": 0.15, "tensor": [[-0.36, -0.79, -2.84], [-0.43, -0.12, 2.09], [-3.51, 3.01, 0.94]]}, {"site": "Te2", "mean": 2.81, "tensor": [[2.7, -0.04, 3.11], [-1.11, 1.58, -1.63], [3.97, -2.24, 4.13]]}, {"site": "S1", "mean": -3.61, "tensor": [[-3.19, 0.93, -1.23], [1.0, -2.43, 0.43], [-1.33, 0.19, -5.23]]}, {"site": "S2", "mean": -2.09, "tensor": [[-1.89, -0.14, 0.45], [0.03, -1.93, -0.78], [0.45, -0.66, -2.44]]}], "infrared_active_frequencies_cm-1": [33, 47, 56, 68, 80, 86, 99, 125, 134, 152, 175, 187, 209, 242, 270], "permittivity_that_each_adds": [4.01, 4.81, 1.51, 2.57, 5.19, 1.39, 5.0, 1.34, 1.97, 0.86, 0.75, 0.35, 1.61, 0.06, 0.18], "other_optical_frequencies_cm-1": [], "highest_polar_longitudinal_frequency_cm-1": 276}, "ground_state": {"method": "r²SCAN+rVV10", "program": "dft", "energy_above_hull_meV_per_atom": 98, "magnetic_order": "none"}, "notes_on_the_results": {"notes": ["The least direct gap is only 0.57 eV in r²SCAN+rVV10, whose gaps are usually too narrow, so the electronic permittivity and the figures that grow with it may be too large. In our tests r²SCAN's ε∞ was 7% above measurement in GaAs, but 29% in Cu₂O, whose band edge has d states.", "Of the 31.6 that the ions add to the mean permittivity, 5.19 comes from the vibration at 80 cm⁻¹ (kinetic energy 51% Ag and 40% Te), 5.00 from that at 99 cm⁻¹ (46% Te and 45% Ag) and 4.81 from that at 47 cm⁻¹ (71% Ag and 21% Te). The lowest vibration that adds 0.1 or more is at 33 cm⁻¹ (80% Ag and 16% Te), and adds 4.01. The polar vibrations' mean frequency, weighted by what each adds and taken over inverse squares, is 60 cm⁻¹.", "The lowest optical vibration's kinetic energy is 80% Ag and 16% Te, and the highest one's 83% S and 16% Te.", "In this method a strain lowers the structure's energy, so it is mechanically unstable, and these values are for it undistorted.", "The remaining notes are on the crystal's structure and ground state.", "Started from a learned potential's guess instead, DFT relaxes the crystal into another form, with space group P1 and 23.85 Å³ per atom, which is 41 meV per atom lower, and which the energy above the hull doesn't count."]}, "run_times": {"this_property": ["r²SCAN+rVV10 finite-difference Γ-point phonons with their ground state (6 atoms, 280 k-points): 6.4 min on 16 vCPUs (Intel Xeon).", "r²SCAN DFPT permittivity and Born charges with their ground state (6 atoms, 280 k-points, 432-point k-mesh for the density and further k-points of its own for the field's response): 3.0 min on 16 vCPUs (Intel Xeon).", "Together these used 2.5 vCPU-hours."]}}